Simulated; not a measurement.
{"formula": "Mg5Pd4In", "space_group": "P4/mmm", "property": "optical response and colour of a metal", "method": {"name": "r²SCAN", "program": "dft", "known_error": "In our tests on 21 metals, its reflectance near 633 nm missed the measured one by 4 percentage points in the median, but by 19 to 28 in copper, TiN and AuAl₂, and in an earlier test by 38 in VN."}, "notes": ["The spectrum is that of independent particles, without local fields or spin–orbit coupling. The free electrons' damping isn't calculated, but taken as 0.1 eV. The transitions between bands are smeared by 0.1 eV, and their lifetimes, which would smooth peaks and dips, are left out.", "A reflectance is a flat surface's at normal incidence, and the colour is that of its mirror reflection in daylight. They and ε are means over polarisations. The film is free-standing and has that mean ε, and the sunlight is AM1.5G. The sphere is far smaller than the wavelength, and a value for a range is a mean over photon energy.", "The lowest plasmon is taken as the first energy at which ε₁ rises through zero with an ε₂ under 2, or under 5 if that zero is sharp. The strongest peak of energy loss can lie far higher."], "values": {"unscreened_plasma_energy_of_free_electrons_eV": 6.4, "polarisation_of_plasmon_and_onset": "none, as they are those of the mean ε", "lowest_plasmon_eV": 7.85, "interband_onset_eV": null, "reflectance_percent": {"450 nm": 63, "550 nm": 73, "633 nm": 74, "650 nm": 74}, "permittivity_at_633_nm": {"ε1": -15, "ε2": 14}, "interband_ε2": {"0.5 eV": 82, "0.75 eV": 50, "1 eV": 32, "1.25 eV": 21, "1.5 eV": 18, "2 eV": 13, "3 eV": 7.6, "5 eV": 3.7}, "plasmonic_quality_−ε1/ε2_at_633_nm": 1.1, "colour_CIELAB": {"L*": 88, "a*": -1, "b*": 7, "C*": 7}, "sunlight_absorbed_by_an_opaque_piece_percent": 23, "daylight_through_a_10_nm_film_percent": 31, "width_of_hyperbolic_range_eV": 0.0, "absorption_of_a_small_sphere_in_water_um2_per_um3": {"400 to 700 nm": 20, "700 to 1350 nm": 2.8}, "mean_interband_ε2_from_800_to_2500_nm": 36}, "structure": {"cell": {"a": 3.112, "c": 17.611}, "sites": [["Mg", "1a", 0, 0, 0], ["Mg", "2g", 0, 0, 0.1838], ["Mg", "2g", 0, 0, 0.3678], ["Pd", "2h", 0.5, 0.5, 0.0912], ["Pd", "2h", 0.5, 0.5, 0.2765], ["In", "1d", 0.5, 0.5, 0.5]], "relaxed_in": "r²SCAN", "starting_structure": "a calculated one from the Alexandria database"}, "ground_state": {"method": "r²SCAN", "program": "dft", "energy_above_hull_meV_per_atom": 0, "magnetic_order": "none"}, "notes_on_the_results": {"notes": ["With the transitions between bands, the lowest plasmon lies at 7.85 eV, where the mean ε₁ rises through zero and ε₂, with the free electrons' part, is 1.7. By axis, the lowest plasmons are: 7.87 eV across c and 7.81 eV along c.", "The mean ε₂ of the transitions between bands is already over 1 at 0.3 eV, the lowest energy that is looked at, so no onset is given. A clear window, in which it stays under 1 just above the plasmon, is looked for only where the plasmon lies under 5 eV.", "At 633 nm, depending on the polarisation, it reflects 75% across c and 73% along c, a contrast of 2 points.", "The absorption of a small sphere of it in water has no strong, clear peak between 0.5 and 5 eV, but rises to 137 μm² per μm³ by 5 eV. The sphere's plasmon needs ε₁ near −3.5 and a small ε₂.", "From 7.81 eV to 7.87 eV, ε₁ is negative for one polarisation and positive for another. But to count as hyperbolic it has to be larger in size than ε₂ in both, and no such range is 0.05 eV wide. Within that stretch it comes nearest at 7.84 eV, where ε is −0.02 + 1.8i across c and 0.03 + 1.6i along c."]}, "run_times": {"this_property": ["r²SCAN single point with independent-particle optics (10 atoms, 392 k-points, 142 bands, k·p interpolation between the k-points): 95 s on 4 vCPUs (AMD EPYC)."]}}